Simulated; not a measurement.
{"formula": "BaPtGe", "space_group": "P2_13", "property": "surface energy and work function", "of": {"face": "(1 0 0)", "termination": "Pt, with Ba at 0.32 Å beneath it as cut"}, "method": {"name": "r²SCAN on a slab", "program": "dft", "known_error": "In our r²SCAN tests, work functions were 0.2 eV too low on average and up to 0.7 (37 faces of 16 crystals), and five elements' mean surface energies within 21% of measurement; compounds' are untested."}, "notes": ["The surface stress is rough: in our test on one face of a metal, it went from 0.8 to 1.9 N/m with the mesh and the thickness.", "The cut breaks 8.7 Ba–Ge (3.47 to 3.55 Å), 8.7 Ba–Pt (3.46 Å) and 4.3 Pt–Ge (2.44 Å) bonds per nm², for the two new faces together.", "The slab is bare and stoichiometric. A learned potential (PET-OMat) chose its cut and starting positions, from which r²SCAN relaxed it. A reconstruction may have been missed, and no other thickness was tried.", "The values leave out spin–orbit coupling."], "values": {"surface_energy_J_per_m2": 0.95, "work_function_eV": 2.9, "tensile_surface_stress_averaged_over_directions_N_per_m": -0.2, "outer_atoms_move_out_from_slab_middle_A": {"Pt": -0.52}}, "structure": {"cell": {"a": 6.79}, "sites": [["Ba", "4a", 0.1123, 0.1123, 0.1123], ["Pt", "4a", 0.8411, 0.8411, 0.8411], ["Ge", "4a", 0.4072, 0.4072, 0.4072]], "relaxed_in": "r²SCAN", "starting_structure": "a measured one from the Crystallography Open Database", "slab": {"atoms": 24, "thickness_A": 13.6, "surface_cell": {"a": 6.79, "b": 6.79, "gamma": 90.0}}}, "ground_state": {"method": "r²SCAN", "program": "dft", "energy_above_hull_meV_per_atom": 0, "magnetic_order": "none"}, "notes_on_the_results": {"notes": ["Another cut of this face gives 0.99 J/m²."]}, "run_times": {"this_property": ["The learned potential PET-OMat, first guess at the structure, which DFT may not use (12 atoms): 14 s on 4 vCPUs (AMD EPYC).", "The learned potential PET-OMat, screening and relaxations of candidate slabs, 3 runs (at most 112 atoms): from 58 s (1 face) to 3.1 min (9 faces) on 16 vCPUs (AMD EPYC), summing to 5.3 min.", "r²SCAN relaxation in a fixed cell, 5 runs (cell with vacuum): from 47 s (36 atoms, 16 k-points, 5 steps) to 9.7 min (72 atoms, 12 k-points, 11 steps) on 16 vCPUs (AMD EPYC), summing to 14 min.", "r²SCAN single point, 9 runs: from 30 s (12 atoms, 640 k-points) to 5.0 min (72 atoms, 24 k-points, cell with vacuum) on 16 vCPUs (AMD EPYC), summing to 14 min.", "Together these used 9.1 vCPU-hours.", "These runs were for 5 cuts of its faces together."]}}